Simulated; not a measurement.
{"formula": "ZnNiRhO4", "space_group": "Imma", "property": "Bader charges", "method": {"name": "r²SCAN+U (U = 2.4 eV on Ni), with Bader's analysis of the density", "program": "our DFT code", "known_error": "In our tests on over 100 crystals, our DFT code's and VASP's mean charges of an element differed by 0.01 e in the median, and by about 0.3 e at most, in perchlorates, where our DFT code's match a calculation with all the electrons."}, "notes": ["A Bader charge is not an oxidation state: in a salt it's usually smaller, and in an alloy it also counts how the atoms share the space.", "Our own script averages the atoms' charges, and gives any maximum of the density on a bond between two like atoms of a non-metal or metalloid to those atoms.", "Electrons between the atoms, as in an electride, count as an atom's unless the density has a maximum there.", "The remaining notes are on the crystal's structure and ground state.", "r²SCAN+U can choose the wrong magnetic order, or give one to a crystal that really has none."], "caution": "The crystal's structure or ground state is in some doubt; see the notes after the results.", "values": {"mean_charges_e": {"Zn": 1.34, "Ni": 1.36, "Rh": 1.56, "O": -1.07}, "mean_basin_volumes_Å3": {"Zn": 10.8, "Ni": 8.3, "Rh": 10.8, "O": 11.1}}, "structure": {"cell": {"a": 5.84, "b": 6.009, "c": 8.473}, "sites": [["Zn", "4e", 0, 0.25, 0.638], ["Ni", "4c", 0.25, 0.25, 0.25], ["Rh", "4a", 0, 0, 0], ["O", "8h", 0, 0.0216, 0.2332], ["O", "8i", 0.2309, 0.25, 0.003]], "relaxed_in": "r²SCAN+U (U = 2.4 eV on Ni)", "starting_structure": "a calculated one from the Alexandria database"}, "ground_state": {"method": "r²SCAN+U", "program": "our DFT code", "energy_above_hull_meV_per_atom": 6, "magnetic_order": "ferrimagnetic"}, "notes_on_the_results": {"notes": ["The remaining notes are on the crystal's structure and ground state.", "The crystal comes out as a metal with its U, which suits insulators: a U favours moments, and an order of charges or orbitals that would open a gap can be missed.", "The ground state leaves out spin–orbit coupling, which is strong on Rh, and can change or remove the moments, and with them the order and any gap."]}, "run_times": {"this_property": ["Our DFT code, r²SCAN+U single point with Bader charges (14 atoms, 576 k-points, spin-polarised): 41 s on 16 vCPUs (AMD EPYC)."]}}